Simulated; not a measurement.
{"formula": "AgGe2BO6", "space_group": "C2/c", "property": "elastic stiffness", "method": {"name": "r²SCAN, from the stresses under strains of about 1% with the atoms relaxed, at 0 K", "program": "dft", "known_error": "In our tests of r²SCAN on semiconductors and insulators without moments, the bulk modulus was typically 6% from the measured one (167 crystals), and the shear modulus 4%, mostly too high (57)."}, "notes": ["The constants are the independent ones, in Voigt's notation, with x along a and y in the plane of a and b.", "The first three moduli are a polycrystal's, as Hill's means of Reuss's and Voigt's bounds, and they give the sound speeds and the Debye temperature. The hydrostatic bulk modulus is a single crystal's, in the limit of zero pressure. The minimum conductivity is Cahill's estimate of what vibrations alone would carry in the same solid fully disordered, at high temperature, and isn't the crystal's.", "An elastically stable crystal can still have unstable vibrations.", "The remaining notes are on the crystal's structure and ground state.", "r²SCAN puts Cu's and Ag's filled d levels too high, so such a compound's gap is typically 0.8 to 1.5 eV too narrow, and can close."], "values": {"bulk_modulus_GPa": 74.9, "shear_modulus_GPa": 37.1, "young_modulus_GPa": 95.5, "poisson_ratio": 0.29, "elastically_stable": true, "elastic_constants_GPa": {"C11": 114, "C12": 43.9, "C13": 62.1, "C22": 85.3, "C23": 73.2, "C33": 198, "C44": 40.8, "C55": 44.3, "C66": 49.2, "C15": 6.4, "C25": -22.9, "C35": -19.5, "C46": 12.1}, "density_g_per_cm3": 4.74, "hydrostatic_bulk_modulus_GPa": 65.9, "bulk_modulus_bounds_GPa": [65.9, 84.0], "shear_modulus_bounds_GPa": [32.7, 41.4], "universal_anisotropy_index": 1.6, "bulk_over_shear_modulus": 2.02, "young_moduli_along_x_y_z_GPa": [78.4, 45.2, 128], "linear_compressibilities_along_x_y_z_per_TPa": [4.24, 10.7, 0.28], "longitudinal_sound_speed_km_per_s": 5.12, "transverse_sound_speed_km_per_s": 2.8, "mean_sound_speed_km_per_s": 3.12, "debye_temperature_K": 399, "minimum_lattice_thermal_conductivity_W_per_m_K": 1.1}, "structure": {"cell": {"a": 10.079, "b": 10.261, "c": 5.72, "beta": 121.53}, "sites": [["Ag", "4e", 0, 0.1352, 0.25], ["Ge", "8f", 0.1961, 0.4148, 0.0694], ["B", "4e", 0, 0.8028, 0.25], ["O", "8f", 0.0916, 0.2707, 0.0045], ["O", "8f", 0.1039, 0.111, 0.7063], ["O", "8f", 0.1477, 0.4788, 0.7518]], "relaxed_in": "r²SCAN", "starting_structure": "a calculated one from the Alexandria database"}, "ground_state": {"method": "r²SCAN", "program": "dft", "energy_above_hull_meV_per_atom": 60, "magnetic_order": "none"}, "run_times": {"this_property": ["r²SCAN relaxation in a fixed cell for the elastic constants, 9 runs (20 atoms, 75 k-points): from 8 s (2 steps) to 35 s (7 steps) on 16 vCPUs (AMD EPYC), summing to 2.9 min."]}}